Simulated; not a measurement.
{"formula": "Yb2CdPb", "space_group": "Fm-3m", "property": "orbital make-up of the electronic states", "method": {"name": "r²SCAN, with Löwdin's projections of the states", "program": "our DFT code", "known_error": "In our tests on 61 crystals, our DFT code and VASP agreed within 0.05 eV on a centre and 1 point on a share nine times in ten, but another choice of orbitals often changes a share by 10 to 60% of itself, and typically moves a centre by 0.1 eV, or by 0.3 for an early metal's d and 0.7 for a metal's p."}, "notes": ["Our DFT code projects the states on free atoms' orbitals, made orthogonal by Löwdin's method, and our own script averages over energy, so counts and shares are approximate.", "A shell's centre is the mean energy of the middle 80% of its filled states, over all its element's atoms, and its marks are the means around their 10% and 90% points. Its count includes its share of the bonds, so a formally empty shell has one too.", "In our tests against measurement (in arXiv:1505.05245 and arXiv:2007.11150), r²SCAN put the d states of Zn and Cd 1.6 to 3.2 eV too high.", "Energies are from the Fermi level, and states are counted down to −12 eV, or −17 for Yb 5d, Cd 4d, Pb 6s and Pb 6p. A shell may have gaps between its marks, so its centre is a mean and needn't be a level. Weight in a distant band can pull a mark far out, and the centre too.", "Densities of states are of both spins, and are converged to about 5%, except beside narrow peaks and in dips. Those at the Fermi level are averaged over about 0.1 eV, so beside a steep edge they take in its tail.", "The rest of the states lies in shells that aren't named, such as most elements' outer s, or in no orbital, as between the atoms. Most metals' empty p shells aren't projected on, so their neighbours' counts and shares take in part of that weight.", "The d shell of Yb is wide enough to take in part of the neighbours' states, so its weight in the filled states and at the Fermi level can be too high.", "These states are calculated without spin–orbit coupling, which would split Pb 6p and Yb 4f.", "The remaining notes are on the crystal's structure and ground state.", "r²SCAN binds trivalent Yb too weakly, by about 0.6 eV for each Yb atom beyond its usual error, and divalent YbCl₂ by 0.4, in our tests against measurement. It also puts Yb's filled 4f levels too high, which narrows the gap of a compound of divalent Yb or closes it."], "caution": "The crystal's structure or ground state is in some doubt; see the notes after the results.", "structure": {"cell": {"a": 7.588}, "sites": [["Yb", "8c", 0.25, 0.25, 0.25], ["Cd", "4a", 0, 0, 0], ["Pb", "4b", 0.5, 0.5, 0.5]], "relaxed_in": "r²SCAN", "starting_structure": "a calculated one from the Alexandria database"}, "values": {"filled_shells": {"Yb 5d": {"electrons_per_atom": 1.8, "centre_eV": -3.05, "lower_mark_eV": -8.4, "upper_mark_eV": -0.7}, "Yb 4f": {"electrons_per_atom": 13.8, "centre_eV": -0.46, "lower_mark_eV": -0.5, "upper_mark_eV": -0.4}, "Cd 4d": {"electrons_per_atom": 9.9, "centre_eV": -9.42, "lower_mark_eV": -9.5, "upper_mark_eV": -9.3}, "Pb 6s": {"electrons_per_atom": 1.4, "centre_eV": -9.15, "lower_mark_eV": -9.7, "upper_mark_eV": -6.2}, "Pb 6p": {"electrons_per_atom": 3.0, "centre_eV": -2.31, "lower_mark_eV": -4.6, "upper_mark_eV": -1.1}}, "states_at_the_fermi_level_per_eV_per_atom": 0.47, "mean_states_per_eV_per_atom_in_ranges_from_the_fermi_level": {"−1.5 to 0 eV": 4.9, "−0.3 to 0 eV": 0.36, "0 to 0.3 eV": 0.65, "0 to 1.5 eV": 0.69}, "shares_at_the_fermi_level_percent": {"Yb 5d": 54, "Yb 4f": 24, "Pb 6p": 4, "Pb 6s": 2, "the rest": 15}, "states_at_the_fermi_level_per_eV_per_atom_of_its_element": {"Yb 5d": 0.51, "Yb 4f": 0.23, "Cd 4d": 0.003, "Pb 6s": 0.044, "Pb 6p": 0.072}}, "ground_state": {"method": "r²SCAN", "program": "our DFT code", "energy_above_hull_meV_per_atom": 0, "magnetic_order": "none"}, "notes_on_the_results": {"notes": ["Within 1.5 eV of the Fermi level the density of states, per eV and atom and averaged over about 0.1 eV, is highest (32.54) at −0.45 eV. It stays above half of that from −0.58 to −0.38 eV. Within 1.5 eV of the Fermi level it is lowest (0.29) at −0.80 eV.", "The remaining notes are on the crystal's structure and ground state.", "Spin–orbit coupling takes the ground state's density of states at the Fermi level from 0.47 to 0.77 per eV per atom. So large a change may come from a sharp peak, and is then unreliable."]}, "run_times": {"this_property": ["Our DFT code, r²SCAN single point with density of states (4 atoms, 8×8×8 k-mesh, 15×15×15 k-mesh for the density of states): 26 s on 4 vCPUs (Intel Xeon)."]}}